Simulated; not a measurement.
{"film": "amorphous Ga–Zn oxide (Ga:Zn = 1:2)", "defect": "one added H", "method": "Plane-wave PAW DFT in VASP 6.6.1, with the potentials In_d, Ga_d_GW, Zn, O and H, at 450 eV, in a periodic amorphous cell of about 72 metal atoms, made self-consistent at the one k-point (¼, ¼, ¼). Each run begins with a rough one in PBEsol, which in a charged cell gives a BRMIX warning, as it starts from neutral atoms. Every run is a single point at a structure that r²SCAN relaxed in our DFT code, in a cell that a learned potential had quenched. A defect's structure is a minimum from a search about one site. It needn't be the lowest there, nor its charge the stable one. The cell has one defect for about 100 O, and a uniform background cancels any charge. Its O are matched to the perfect film's by the least movement, which also names any vacant site, and a distance from the defect is from the nearest of that site and its H. r²SCAN and LAK are meta-GGAs, and HSE06 is a screened hybrid. A quadrupole coupling, as NMR sees it, is C_Q = eQV_zz/h, where V_zz is the largest principal value in size of the electric field gradient at the nucleus, with the atoms at rest and no spin. η is that tensor's asymmetry, from 0 to 1, and near 1 the sign of C_Q means little. Q is 2.85783 for ²H, −25.58 for ¹⁷O, 772 for ¹¹⁵In, 107 for ⁷¹Ga and 122 for ⁶⁷Zn, in mb (Pyykkö, Mol. Phys. 116, 1328, 2018), the last good to 8%. The cores are frozen, so their polarisation is left out. The atoms described are any H, any hydroxyl's O, the nearest metal to any H on metal and, where electrons are trapped, the nearby metal or pair of metals whose spheres gain most s electrons in r²SCAN. Beside an H, those must also match the metals that hold the electrons in our DFT code. If that leaves no O or no metal, the most changed one is added, which is that within 4 Å whose 1s level the defect moves most, up or down. In, Ga and Zn count as bonded to O within 2.65, 2.35 and 2.5 Å, and to H within 2.45, 2.2 and 2.25, and H to O within 1.3.", "film's_making": "The film is modelled by 7 cubic, periodic and stoichiometric cells of 156 atoms, with no surface and no hydrogen of their own. A learned potential cooled each from a melt, at 30 K/ps from 1,900 to 700 K, at no pressure. Most compositions were cooled more slowly, but those like this one then tend to crystallise. 1 more of this film's cells was dropped for beginning to crystallise. r²SCAN relaxed the cells to zero pressure, though a cube keeps a shear stress of about 1 GPa, and aged them: it put a vacancy (neutral, and +2) or a proton at each O, or a hydride beside each metal atom, relaxed, undid that and relaxed again, and kept any form that was over 0.04 eV lower with no O–O or metal–metal bond. A wider search can still find lower ones. A sputtered or ALD film isn't made so, and its structure may differ.", "known_errors": "Against PySCF's r²SCAN with all electrons in 11 small molecules, the gradients at In, Ga and Zn were on average 10 to 12% too small with the usual potentials, and 2 to 4% with semicore ones, which free the next s and p shells. With either they were about 4% too small at O, and 3% too large at H. In four cells of amorphous InGaZnO₄, semicore potentials raised In's by 10%, Ga's by 9% and Zn's by 4%. No value here is corrected for that. In five defects' cells with the usual potentials, a cutoff of 600 eV or four k-points moved an element's in r²SCAN by under 1% on average. No larger cell was tried, and no second code has repeated a film.", "lab_check": "Against seven measured couplings of Zn, Ga and O in crystalline oxides and hydroxides, r²SCAN's median miss was 20%, which misses our bar of 15%, LAK's 20% and HSE06's 18%. r²SCAN's were 20 to 26% too small at three Ga, 43% at the one Zn, and up to 17% too large at three O. With semicore potentials, which we tried afterwards, its median miss was 18%. We found none at In or H, or in a film.", "series": "Quadrupole couplings: added H atoms in amorphous Ga–Zn oxide (Ga:Zn = 1:2)", "cell": {"name": "cell 3, site 96", "atoms_with_no_defect": "Ga24 Zn48 O84", "side_Å": 12.61, "film's_density_g/cm³": 5.14}, "charge": "−1", "hydrogen_is": "H on metal", "atoms_within_4_Å_of_the_defect_or_described_below,_by_their_numbers_in_this_cell,_xyz_in_Å": "H 156: 0.00 0.00 0.00; Zn 37: -1.65 0.05 0.26; Zn 42: 1.66 0.42 0.43; Zn 27: 0.24 0.34 -2.66; O 121: 0.57 -1.47 -2.21; O 152: 1.30 2.26 0.88; O 127: -2.38 -1.66 -0.34; Zn 33: -1.10 -2.20 -1.65; O 96: -2.56 1.24 -1.07; O 84: 2.83 0.09 -1.16; O 154: 2.26 -0.56 2.00; O 116: -2.28 0.60 1.97; Zn 46: 0.71 3.12 -0.71; O 133: 1.03 2.09 -2.33; Zn 70: 2.42 -1.82 -1.41; Ga 8: -2.63 0.62 -2.86; Zn 60: -1.79 2.20 2.75", "about_this_form": ["This form came from a search for H on metal, which usually isn't the lowest at this charge: in r²SCAN a hydroxyl beside a metal–metal bond is often lower.", "The film doesn't go back once this defect is undone, so its changes include a lasting rearrangement."], "nuclei": [{"nucleus": "²H of atom 156", "is": "an H on metal", "neighbours_(and_how_many_O_each_metal_has)": "Zn at 1.67 Å (3 O), Zn at 1.76 Å (3 O); nearest O at 2.72 and 2.75 Å", "C_Q_MHz": {"r²SCAN": 0.071, "LAK": 0.073, "HSE06": 0.074}, "η": {"r²SCAN": 0.09, "LAK": 0.1, "HSE06": 0.09}}, {"nucleus": "¹⁷O of atom 84", "is": "the most changed O within 4 Å", "neighbours_(and_how_many_O_each_metal_has)": "Ga at 1.86 Å (5 O), Zn at 1.96 Å (4 O), Zn at 2.00 Å (3 O)", "from_the_defect_Å": 3.05, "in_the_perfect_film": "Ga at 1.90 Å (5 O), Zn at 2.00 Å (4 O), Zn at 2.14 Å (4 O), Zn at 2.19 Å (5 O)", "moved_from_there_Å": 0.43, "in_the_perfect_film_in_r²SCAN": {"C_Q_MHz": 3.03, "η": 0.39}, "C_Q_MHz": {"r²SCAN": -4.18, "LAK": -3.93, "HSE06": -4.34}, "η": {"r²SCAN": 0.89, "LAK": 0.87, "HSE06": 0.86}}, {"nucleus": "⁶⁷Zn of atom 37", "is": "the nearest metal to an H on metal", "neighbours": "O at 1.90, 1.96 and 2.00 Å; H at 1.67 Å; nearest metal Zn at 3.01 Å", "from_the_defect_Å": 1.67, "in_the_perfect_film": "O at 1.87, 1.92, 1.95 and 2.09 Å; nearest metal Zn at 2.95 Å", "moved_from_there_Å": 1.35, "in_the_perfect_film_in_r²SCAN": {"C_Q_MHz": 23.7, "η": 0.74}, "C_Q_MHz": {"r²SCAN": -10.5, "LAK": -10.6, "HSE06": -11.0}, "η": {"r²SCAN": 0.81, "LAK": 0.84, "HSE06": 0.82}}], "other_atoms_within_4_Å": {"columns": "the atom (and its neighbours), its distance from the defect in Å, C_Q in MHz in the perfect film in r²SCAN, the same here in r²SCAN, LAK and HSE06, and η here in r²SCAN", "rows": ["Zn 42 (3 O and 1 H, was 4 O) 1.76 18.2 13.5 13.6 13.7 0.34", "Zn 27 (4 O, was 5 O) 2.70 19.6 30.5 31.1 31.3 0.89", "O 121 (Zn4) 2.72 -1.60 2.52 2.42 2.57 0.63", "O 152 (GaZn2) 2.75 4.54 4.60 4.18 4.81 0.60", "O 127 (Zn4) 2.93 -1.30 1.87 1.76 1.92 0.47", "Zn 33 (4 O) 2.96 20.1 34.1 34.7 34.6 0.29", "O 96 (GaZn3) 3.04 -3.06 3.37 3.16 3.49 0.94", "O 154 (GaZn2) 3.07 4.80 4.77 4.34 4.96 0.84", "O 116 (Zn3) 3.07 4.87 5.02 4.50 5.25 0.08", "Zn 46 (4 O) 3.28 12.9 13.0 13.4 13.4 0.87", "O 133 (GaZn3) 3.29 -2.64 1.96 1.88 1.99 0.81", "Zn 70 (4 O, was 5 O) 3.34 -22.2 18.9 19.3 19.2 0.11", "Ga 8 (4 O) 3.94 -21.8 -19.0 -18.9 -19.8 0.43", "Zn 60 (4 O) 3.95 37.8 -37.2 -37.3 -39.1 0.79"]}, "run_times": ["r²SCAN ground state, with core levels and field gradients, in VASP, 2 runs (156 to 157 atoms): 485 to 757 s each on 16 vCPUs (AMD EPYC, Intel Xeon).", "LAK ground state, with core levels and field gradients, in VASP (157 atoms): 579 s on 16 vCPUs (AMD EPYC).", "HSE06 ground state, with core levels and field gradients, in VASP (157 atoms): 2,036 s on 16 vCPUs (Intel Xeon)."]}